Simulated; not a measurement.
{"material": "amorphous Ge₁₀Sb₈Te₈₂", "nominal_atomic_percent": {"Ge": 10.0, "Sb": 8.0, "Te": 82.0}, "how_its_cells_were_made": "A learned potential (a NEP) cooled 6 melts of about 100 atoms (starting temperature 1200 K) at 0.7 K/ps, under 0.3 GPa, and another, PET-MAD, annealed them. VASP, in r²SCAN+rVV10 without spin, then relaxed each glass's atoms and volume at 0 K. The melts were cooled under a load, which was chosen to bring six trial glasses near their measured densities. So fast a quench leaves more disorder than a real glass has, and the composition may really crystallise or unmix.", "cell": "Number 3 of 6. One cell's values scatter about the glass's.", "atoms_in_the_cell": {"Ge": 10, "Sb": 8, "Te": 82}, "structure": {"method": "A learned potential's quench, last relaxed in r²SCAN+rVV10 by our DFT code.", "cubic_cell_side_angstrom": 15.26, "positions_angstrom": {"Ge": [[7.37, 7.44, 7.03], [1.64, 6.91, 15.04], [6.72, 9.19, 10.51], [5.37, 6.83, 13.7], [10.08, 5.59, 8.91], [14.47, 3.75, 15.04], [15.23, 11.37, 10.37], [1.75, 0.97, 0.75], [14.36, 14.99, 13.92], [14.75, 14.19, 7.82]], "Sb": [[2.93, 5.91, 6.44], [12.83, 8.43, 15.22], [7.02, 0.34, 9.41], [2.86, 9.55, 11.96], [14.31, 6.6, 6.45], [3.23, 14.77, 9.17], [15.03, 13.03, 2.98], [4.91, 5.75, 10.16]], "Te": [[11.4, 5.07, 12.55], [15.07, 11.6, 7.77], [4.39, 9.02, 9.36], [7.71, 3.81, 12.93], [12.04, 11.9, 5.48], [12.22, 6.7, 10.4], [5.2, 15.14, 6.0], [3.25, 0.22, 2.79], [7.96, 4.34, 1.73], [2.15, 14.42, 14.14], [8.58, 11.49, 0.89], [8.63, 13.88, 4.03], [2.39, 12.87, 2.01], [11.72, 14.0, 3.75], [5.39, 7.24, 3.52], [2.2, 12.35, 11.28], [5.77, 3.11, 11.09], [0.98, 3.95, 5.86], [8.9, 14.29, 14.58], [6.89, 5.12, 8.13], [12.68, 11.95, 10.34], [11.46, 11.65, 12.84], [2.46, 7.07, 3.43], [5.35, 8.67, 5.91], [12.74, 0.93, 5.36], [13.93, 4.85, 2.57], [9.05, 6.35, 5.32], [6.85, 13.36, 7.66], [9.15, 12.14, 9.34], [1.35, 3.8, 3.09], [0.58, 0.19, 9.82], [8.67, 8.99, 8.73], [1.96, 3.4, 15.05], [7.47, 11.41, 11.72], [3.01, 6.43, 12.62], [3.54, 1.03, 12.5], [11.54, 10.54, 1.64], [6.25, 12.17, 4.22], [11.83, 0.97, 13.08], [5.67, 4.52, 14.9], [12.46, 8.61, 7.46], [6.87, 1.64, 2.02], [14.65, 6.22, 13.73], [14.67, 10.62, 13.68], [14.57, 7.46, 3.47], [0.12, 8.87, 11.02], [8.73, 7.06, 0.55], [10.9, 8.97, 13.14], [13.56, 12.29, 0.56], [9.13, 11.32, 5.0], [0.11, 10.5, 4.35], [7.37, 7.04, 11.9], [5.41, 14.21, 11.99], [2.79, 13.42, 6.6], [9.85, 0.79, 1.46], [0.67, 15.03, 5.63], [14.56, 5.39, 9.51], [14.28, 2.18, 12.63], [11.58, 4.34, 7.0], [2.74, 9.89, 3.62], [1.72, 9.71, 14.93], [4.06, 1.95, 7.79], [4.53, 3.15, 2.92], [2.64, 4.33, 9.03], [5.39, 8.8, 0.17], [12.24, 15.03, 7.77], [10.39, 3.42, 3.0], [9.37, 14.6, 10.66], [5.2, 10.9, 13.57], [5.84, 12.01, 1.46], [10.92, 8.38, 5.14], [1.3, 8.07, 7.29], [6.38, 0.18, 14.45], [13.39, 3.01, 8.61], [11.4, 6.24, 1.1], [14.47, 0.71, 1.27], [9.96, 3.5, 10.74], [8.99, 1.67, 7.78], [7.63, 1.75, 5.4], [8.8, 9.12, 2.49], [11.27, 2.83, 0.14], [5.84, 4.11, 5.35]]}}, "density": {"method": "The volume that VASP's r²SCAN+rVV10 gave after the learned potential's quench.", "known_error": "It was about 4% under the measured density in 32 chalcogenide glasses and films.", "g_per_cm3": 5.68}, "thermal_conductivity": {"method": "Calculated by the harmonic theory of Allen and Feldman, in r²SCAN+rVV10 without spin, by our plane-wave PAW DFT code. That relaxed the cell's atoms again at its volume, to 0.003 eV/Å, and found its force constants by perturbation theory, at 300 eV and Γ. They were interpolated to 4×4×4 wavevectors, with the long-ranged forces of the Born charges. A mode's diffusivity sums its couplings to the others by the heat flux, and we gave that sum's delta function a Gaussian's standard deviation of 0.27 meV, which is four spacings of the lower half of the modes. The modes have Bose–Einstein statistics, and the structure is frozen at every temperature. Anharmonicity, the long free paths of sound waves, any electrons' heat and a film's interfaces are left out.", "known_error": "It usually reads low, and it failed its check on changes. For about 35 chalcogenide glasses and films at room temperature, it gave a median of about 0.75 of the measured value, and 0.6 to 1.15 for eight in ten. Most bulk selenides read about 0.7, as did Ge₂Sb₂Te₅, the best-measured film, while one laboratory's films and two Te-rich glasses mostly read high. It followed the changes among bulk Ge–Ga–Se glasses, but among like tellurides it did worse than assuming none. Other temperatures are unchecked, and many such glasses soften or crystallise below 600 K.", "at_300_k_w_per_m_k": 0.142, "along_x_y_and_z_at_300_k_w_per_m_k": [0.147, 0.15, 0.13], "by_temperature_w_per_m_k": {"100 K": 0.134, "150 K": 0.139, "200 K": 0.141, "250 K": 0.142, "300 K": 0.142, "400 K": 0.143, "500 K": 0.143, "600 K": 0.143}}, "dielectric_response": {"method": "Perturbation theory in r²SCAN+rVV10 by our DFT code, on one shifted k-point, with the ions' part from the harmonic modes at Γ. One soft mode can dominate that part in a cell.", "known_error": "These weren't checked against measurements, and defect levels in a quenched cell's gap can inflate them. In 99 chalcogenide cells the electronic constant was a median 6% above that of a method in VASP, and the static one 9%. In this cell, the program warned that the k-points may be too few for this response.", "electronic_dielectric_constant": 22.4, "static_dielectric_constant": 44.4, "mean_born_charges_e": {"Ge": 2.17, "Sb": 3.73, "Te": -0.63}}, "run_times": ["r²SCAN+rVV10 relaxation, perturbation theory with a field and Allen–Feldman sums in our DFT code (100 atoms): 3,538 s on 16 vCPUs (AMD EPYC)."]}